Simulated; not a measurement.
{"step": "IrCl(CO)3* + H* → Ir(CO)3* + HCl*", "face": "IrSi(011)", "about": "Part of a network of reactions for the thermal atomic layer deposition of IrSi on itself. The slab was cut from the crystal at rev-vdW-DF2's lattice (a = 5.556, b = 3.295, c = 6.265 Å), and is 7.4 Å thick, with its lowest 50% of atoms held and Si outermost. In rev-vdW-DF2 it had the lowest surface energy, by only 1 to 3%, of 38 endings of 9 low-index faces that aren't polar, each in its smallest cell, at chemical potentials midway between those of the film's equilibria with its two neighbouring solids. In rev-vdW-DF2's tests of this slab with Cl, CO and an adatom, a finer k-mesh than the energies' moved an energy of adsorption by up to 0.03 eV (1.6%), and more held layers by 0.07 eV (4.1%), where the percentages are of those energies' mean size.", "method": "Plane-wave PAW DFT in our DFT code. rev-vdW-DF2 made the structures and vibrations, from starts that learned potentials proposed, and r²SCAN+rVV10, optB88-vdW and RPBE are single points on those structures. optB88-vdW is close kin to rev-vdW-DF2, so their agreement shows little, and RPBE has no dispersion, so it binds large fragments too weakly. A star marks what is adsorbed. Each fragment is alone in its cell on a clean face, where a film that grows is crowded and rough. Energies are electronic, with no zero-point energy unless they say so. The slab is Ir48Si48, with its lowest 48 atoms held, in a cell of 1.57 nm² by 25 Å, with a dipole correction. Its k-mesh is 2×2 shifted for structures and 2×2 shifted for energies, which are extrapolated from a Gaussian smearing of 0.2 eV. Each energy had a search for lower electronic states. rev-vdW-DF2's also tested for a magnet, and the other methods have spin only where it found one. Wavenumbers are with the slab held still, so by the reduced mass the stretch of a bond to one of its atoms is too low, by up to about half where that atom is much the lighter. Reactants and products are each at their lowest found, and apart, from runs that aren't among those timed here. For a metal complex that any cycle doses, a whole silane, H2, O2, O3 and N2O, that is only among the forms in which it lands from the gas. Atoms count as bonded within 1.22 times the sum of their covalent radii plus 0.1 Å, and hollows of different stacking aren't told apart.", "search": "The learned potential PET-MAD began 36 scans and 80 guesses with the bonds half made, and refined the lowest, which it also tried at 24 other places. Another learned potential climbed from 32 copies of the lowest tops. DFT tried 3 of the lowest paths, and a lower one may exist. Moves between sites and conformers are taken to be faster than the step. One calculator jumped between all these structures, which is the likely cause of any warning on its trajectory's energy.", "known_errors": ["Against 15 barriers of small molecules on Ru, Rh, Ir and NiAl, derived from measurements (three are those of functionals that match molecular beams, one of them RPBE), the mean absolute error was 0.41 eV (46% of the mean size) in rev-vdW-DF2, 0.50 (55%) in r²SCAN+rVV10, 0.35 (39%) in optB88-vdW and 0.16 (18%) in RPBE. On average rev-vdW-DF2 put the 7 from the gas 0.56 eV (77%) too low, the 5 splittings on the surface 0.29 eV (31%) too low and the 3 recombinations 0.28 eV (22%) too high. In rev-vdW-DF2, 29 differences between them of over 0.2 eV (0.87 on average) were 58% off, and 86% had the right sign. So rev-vdW-DF2 missed our pass mark (0.2 eV and 25%, with differences under 50% off and 85% right in sign). RPBE met it. Trends between faces are barely tested. No measured case had a halogen, a precursor or a large ligand, or was on Mo or a silicide.", "In all 26 whole reactions that were checked against tabulated enthalpies (of metal halides, carbonyls and RuO₄), all four methods put the way from the gaseous precursor to the film too far uphill, by a mean 1.6 to 1.9 eV a molecule (47% to 57% of the mean size). Their spread doesn't show this error, and how it's shared among the steps is unknown.", "A random 162 steps were searched again on PET-MAD alone, about three times as hard and from another seed. In rev-vdW-DF2 its top was over 0.1 eV lower (about 14% of a typical barrier) in 24, and that much higher in 11. Only 10 of the lower ones were converged saddles that lead to the products, and those were at most 0.5 eV lower.", "As a test of the program alone, VASP made r²SCAN+rVV10 single points on the same structures for 1099 steps of smaller fragments without spin. Its barriers differed from our DFT code's by a mean 0.004 eV (0.6% of their mean size), and by at most 0.03."], "outcome": "The top is a saddle that was converged on DFT's forces, with a negative curvature along its mode. DFT relaxations from its two sides gave the structures before and after it. Those could stop at 0.05 eV/Å, so either may be a shelf and no true minimum.", "top_above_the_reactants_eV": {"rev-vdW-DF2": 1.34, "r²SCAN+rVV10": 1.56, "optB88-vdW": 1.33, "RPBE": 1.26, "range": "0.30 eV, 22% of their mean size (0.23 eV without RPBE)"}, "reaction_energy_eV": {"rev-vdW-DF2": 0.5, "r²SCAN+rVV10": 0.63, "optB88-vdW": 0.62, "RPBE": 0.56, "range": "0.13 eV, 23% of their mean size (0.13 eV without RPBE)", "signs": "agree"}, "rates": {"about": "By transition-state theory, at kT/h over the highest in free energy of the top and the two sides, with no tunnelling, diffusion or count of equivalent paths. Where two fragments meet, a constant is per site, and is to be multiplied by both coverages. The adsorbate's atoms vibrate harmonically on a rigid slab, with imaginary modes and those under 50 cm⁻¹ raised to that, which understates the entropy of what is loosely bound.", "°C": [200, 300, 400], "forward": {"rev-vdW-DF2_zero_point_change_to_the_top_eV": -0.1, "rev-vdW-DF2_prefactor_over_the_top_at_300_°C_per_s": "2.3e+13", "log10_rate_constant_per_s": {"rev-vdW-DF2": [0.1, 2.5, 4.2], "r²SCAN+rVV10": [-2.2, 0.5, 2.5], "optB88-vdW": [0.2, 2.6, 4.2], "RPBE": [1.0, 3.2, 4.8], "range": [3.2, 2.7, 2.3], "range_without_RPBE": [2.4, 2.1, 1.7]}}, "backward": {"rev-vdW-DF2_zero_point_change_to_the_top_eV": -0.1, "rev-vdW-DF2_prefactor_over_the_top_at_300_°C_per_s": "2.0e+13", "log10_rate_constant_per_s": {"rev-vdW-DF2": [5.2, 6.7, 7.7], "r²SCAN+rVV10": [4.3, 5.9, 7.1], "optB88-vdW": [6.7, 7.9, 8.8], "RPBE": [6.8, 8.0, 8.8], "range": [2.5, 2.1, 1.7], "range_without_RPBE": [2.4, 2.0, 1.7]}}}, "in_rev-vdW-DF2": {"apart": {"IrCl(CO)3*": "Ir to 2 Ir and 1 Si; C to 1 Ir; Cl to 1 Si", "H*": "H to 1 Ir", "Ir(CO)3*": "Ir to 4 Ir and 2 Si; C to 1 Ir (×2); O to 1 Si", "HCl*": "no bond to the slab"}, "along_the_path": {"before": {"eV_against_the_top_on_the_structures_mesh": -0.3, "parting_Ir1–Cl8_Å": 2.53, "forming_Cl8–H9_Å": 2.49, "bonded": "Ir to 2 Ir and 2 Si; C to 1 Ir; H to 1 Ir"}, "top": {"eV_against_the_top_on_the_structures_mesh": 0.0, "parting_Ir1–Cl8_Å": 2.99, "forming_Cl8–H9_Å": 1.53, "bonded": "Ir to 2 Ir and 2 Si; C to 1 Ir; H to 1 Ir"}, "after": {"eV_against_the_top_on_the_structures_mesh": -0.11, "parting_Ir1–Cl8_Å": 4.01, "forming_Cl8–H9_Å": 1.33, "bonded": "Ir to 2 Ir and 2 Si; C to 1 Ir"}}, "at_the_top": {"bonds_to_the_slab_Å": {"Ir1–Si(s)": [2.56, 2.57], "Ir1–Ir(s)": [2.86, 2.93], "C6–Ir(s)": [2.02], "H9–Ir(s)": [1.9]}, "own_bonds_Å": {"Ir1–C2": 1.91, "C2–O3": 1.15, "Ir1–C4": 1.91, "C4–O5": 1.15, "Ir1–C6": 2.05, "C6–O7": 1.19, "Cl8–H9": 1.53}, "bader_charge_e": -0.42, "bader_charges_e": {"Ir1": 0.29, "C2": 0.96, "O3": -1.08, "C4": 0.97, "O5": -1.08, "C6": 0.84, "O7": -1.1, "Cl8": -0.42, "H9": 0.21}, "work_function_eV": {"clean": 4.95, "with_it": 5.32}, "d_band_centre_of_the_bonded_atoms_when_clean_eV": -2.1, "largest_move_of_a_slab_atom_Å": 0.28, "wavenumbers_cm-1": "248i 30 47 50 53 63 74 78 81 118 159 247 314 370 396 398 451 452 467 491 499 570 573 620 1774 2010 2033", "structure_Å": "Ir1 0.00 0.00 1.89; C2 -0.98 -1.09 3.11; O3 -1.54 -1.70 3.91; C4 0.99 1.14 3.06; O5 1.53 1.79 3.84; C6 -1.47 1.33 1.39; O7 -2.19 1.97 2.09; Cl8 2.34 -1.78 2.39; H9 3.03 -1.85 1.02; Ir(s) -1.07 1.03 -0.56; Ir(s) 1.00 -1.00 -0.68; Si(s) -1.26 -1.39 0.15; Si(s) 1.34 1.29 0.11; Ir(s) 3.66 -2.03 -0.76"}}, "run_times": ["a search for a fragment's poses with the learned potential PET-MAD (104 atoms): 1,069 s on 16 vCPUs (AMD EPYC).", "a search for a step's saddles with the learned potential PET-MAD (105 atoms): 4,295 s on 16 vCPUs (AMD EPYC).", "rev-vdW-DF2 search for a saddle and its ends in our DFT code, with the learned potential PET-MAD choosing the steps, 2 runs (105 atoms): 816 to 1,238 s each on 16 vCPUs (AMD EPYC).", "rev-vdW-DF2 relaxation of a slab in our DFT code (96 atoms): 55 s on 16 vCPUs (AMD EPYC).", "rev-vdW-DF2 single point on a slab in our DFT code, with a search for lower electronic states, 3 runs (96 to 105 atoms): 29 to 303 s each on 16 vCPUs (AMD EPYC).", "r²SCAN+rVV10 single point on a slab in our DFT code, with a search for lower electronic states, 2 runs (96 to 105 atoms): 116 to 149 s each on 16 vCPUs (AMD EPYC).", "optB88-vdW single point on a slab in our DFT code, with a search for lower electronic states, 2 runs (96 to 105 atoms): 31 to 48 s each on 16 vCPUs (AMD EPYC).", "RPBE single point on a slab in our DFT code, with a search for lower electronic states, 2 runs (96 to 105 atoms): 21 to 38 s each on 16 vCPUs (AMD EPYC).", "searches for saddles and their ends with a learned potential, and not DFT (105 atoms): 34 s on one shared H100.", "rev-vdW-DF2 force constants of an adsorbate by finite differences in our DFT code, 2 runs (105 atoms): 588 to 2,180 s each on 16 vCPUs (AMD EPYC, Intel Xeon)."]}